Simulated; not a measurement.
{"formula": "C13H14FeO5", "space_group": "P-1", "property": "band gap", "method": {"name": "HSE06, without phonons or spin–orbit coupling, but for the values that name the coupling", "program": "dft", "known_error": "In our tests on crystals of molecules or rare-gas atoms, HSE06's gap was 2 to 4.6 eV narrower than our G₀W₀'s and 3.8 narrower than one measured band gap, though 0.3 above one edge of absorption."}, "notes": ["If this gap lies between the filled and the empty d levels of Fe, HSE06 may overstate it, since in pyrite it sets such levels over 1 eV farther apart than GW does (Zhang and Jiang, 2021, Front. Chem. 9, 747972).", "Coordinates of k are in the reciprocal axes of the conventional cell."], "structure": {"cell": {"a": 5.992, "b": 7.369, "c": 14.678, "alpha": 78.05, "beta": 89.88, "gamma": 78.69}, "sites": [["Fe", "2i", 0.1358, 0.1479, 0.2318], ["H", "2i", 0.05, 0.2947, 0.5175], ["H", "2i", 0.054, 0.7879, 0.2268], ["H", "2i", 0.1487, 0.3176, 0.6278], ["H", "2i", 0.1701, 0.0908, 0.6023], ["H", "2i", 0.1775, 0.9658, 0.4659], ["H", "2i", 0.1705, 0.387, 0.9601], ["H", "2i", 0.2297, 0.4851, 0.352], ["H", "2i", 0.3243, 0.5075, 0.4625], ["H", "2i", 0.3284, 0.1533, 1.0066], ["H", "2i", 0.427, 0.1645, 0.3761], ["H", "2i", 0.4411, 0.8169, 0.4608], ["H", "2i", 0.3909, 0.9263, 0.7675], ["H", "2i", 0.4686, 0.3448, 0.9889], ["H", "2i", 0.4846, 0.5679, 0.3626], ["C", "2i", 0.0364, 0.8451, 0.8663], ["C", "2i", 0.0635, 0.2321, 0.5921], ["C", "2i", 0.0665, 0.7722, 0.691], ["C", "2i", 0.1587, 0.8524, 0.2659], ["C", "2i", 0.1739, 0.7746, 0.3709], ["C", "2i", 0.2167, 0.3631, 0.1818], ["C", "2i", 0.2919, 0.9019, 0.418], ["C", "2i", 0.313, 0.5713, 0.388], ["C", "2i", 0.3329, 0.2899, 0.9612], ["C", "2i", 0.3546, 0.9046, 0.2213], ["C", "2i", 0.3683, 0.0562, 0.348], ["C", "2i", 0.3855, 0.2651, 0.8648], ["C", "2i", 0.4688, 0.0153, 0.2648], ["O", "2i", 0.1521, 0.8473, 0.9284], ["O", "2i", 0.1913, 0.7177, 0.6385], ["O", "2i", 0.2697, 0.5015, 0.1459], ["O", "2i", 0.2763, 0.3466, 0.7943], ["O", "2i", 0.4195, 0.8677, 0.1345]], "relaxed_in": "r²SCAN+rVV10", "starting_structure": "a measured one from the Crystallography Open Database"}, "values": {"band_gap_eV": 5.07, "gap_type": "direct", "valence_top_at": "zone-boundary point k = (0.5, 0.5, 0)", "conduction_bottom_at": "zone-boundary point k = (0.5, 0.5, 0)", "least_direct_gap_eV": 5.07, "band_gap_with_spin_orbit_eV": 5.07}, "ground_state": {"method": "r²SCAN+rVV10", "program": "dft", "energy_above_hull_meV_per_atom": 218, "band_gap_eV": 3.94, "magnetic_order": "none"}, "notes_on_the_results": {"notes": ["The conduction bands are as low at a point near k = (0.23, 0.43, 0.08), to within 0.01 eV.", "Spin–orbit coupling doesn't change the gap in r²SCAN on this structure, and so is taken not to change HSE06's.", "The remaining notes are on the crystal's structure and ground state.", "Its volume ends 6% smaller than in the measured structure from which it began. The calculation leaves out thermal and zero-point expansion."]}, "run_times": {"this_property": ["HSE06 single point with band energies (66 atoms, 12 k-points, bands at 7 k-points): 20 s on 32 vCPUs (AMD EPYC).", "r²SCAN single point, 2 runs (66 atoms): 9 s (18 k-points) and 20 s (72 k-points) on 16 vCPUs (AMD EPYC).", "r²SCAN single point with band energies, 2 runs (66 atoms, 18 k-points): 24 s (bands at 83 k-points) and 40 s (bands at 52 k-points) on 16 vCPUs.", "r²SCAN+SOC single point with band energies (66 atoms, 18 k-points, with a search for the band edges over many further k-points): 31 s on 16 vCPUs (AMD EPYC).", "Together these used 44 vCPU-minutes.", "Of these, the runs added for a study of the band edges with spin–orbit coupling (methods run: r²SCAN, r²SCAN+SOC) used 33 vCPU-minutes.", "A calculation may also rest on runs that weren't added for it."]}}